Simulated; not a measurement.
{"formula": "YPd2Al4", "space_group": "Pnma", "property": "optical response and colour of a metal", "method": {"name": "r²SCAN", "program": "dft", "known_error": "In our tests on 21 metals, its reflectance near 633 nm missed the measured one by 4 percentage points in the median, but by 19 to 28 in copper, TiN and AuAl₂, and in an earlier test by 38 in VN."}, "notes": ["The spectrum is that of independent particles, without local fields or spin–orbit coupling. The free electrons' damping isn't calculated, but taken as 0.1 eV. The transitions between bands are smeared by 0.1 eV, and their lifetimes, which would smooth peaks and dips, are left out.", "A reflectance is a flat surface's at normal incidence, and the colour is that of its mirror reflection in daylight. They and ε are means over polarisations. The film is free-standing and has that mean ε, and the sunlight is AM1.5G. The sphere is far smaller than the wavelength, and a value for a range is a mean over photon energy. The dip is the lowest clear local minimum from 390 to 750 nm, and its place is only rough.", "The lowest plasmon is taken as the first energy at which ε₁ rises through zero with an ε₂ under 2, or under 5 if that zero is sharp. The strongest peak of energy loss can lie far higher. Over 8 eV ε₁ often grazes zero, so the plasmon can be many eV wide, and another zero could have counted. Its energy hasn't been tested against measurement."], "structure": {"cell": {"a": 17.209, "b": 4.294, "c": 6.558}, "sites": [["Y", "4c", 0.1396, 0.25, 0.0116], ["Pd", "4c", 0.2163, 0.25, 0.526], ["Pd", "4c", 0.4625, 0.25, 0.7429], ["Al", "4c", 0.0711, 0.25, 0.4925], ["Al", "4c", 0.3064, 0.25, 0.2246], ["Al", "4c", 0.3138, 0.25, 0.8213], ["Al", "4c", 0.4655, 0.25, 0.3354]], "relaxed_in": "r²SCAN", "starting_structure": "a guess, made by putting other elements into a known structure and scaling its cell"}, "values": {"unscreened_plasma_energy_of_free_electrons_eV": 4.45, "least_unscreened_plasma_energy_over_polarisations_eV": 2.25, "polarisation_of_plasmon_and_onset": "along b", "lowest_plasmon_eV": 15.85, "interband_onset_eV": null, "reflectance_percent": {"450 nm": 45, "550 nm": 47, "633 nm": 55, "650 nm": 56}, "permittivity_at_633_nm": {"ε1": -3.9, "ε2": 14}, "dip_in_reflectance": {"wavelength_nm": 480, "reflectance_percent": 44}, "interband_ε2": {"0.5 eV": 59, "0.75 eV": 43, "1 eV": 37, "1.25 eV": 28, "1.5 eV": 21, "2 eV": 14, "3 eV": 14, "5 eV": 6.7}, "plasmonic_quality_−ε1/ε2_at_633_nm": 0.27, "colour_CIELAB": {"L*": 75, "a*": 5, "b*": 4, "C*": 6}, "sunlight_absorbed_by_an_opaque_piece_percent": 39, "daylight_through_a_10_nm_film_percent": 33, "width_of_hyperbolic_range_eV": 0.0, "absorption_of_a_small_sphere_in_water_um2_per_um3": {"400 to 700 nm": 18, "700 to 1350 nm": 5.2}, "mean_interband_ε2_from_800_to_2500_nm": 36}, "ground_state": {"method": "r²SCAN", "program": "dft", "energy_above_hull_meV_per_atom": 45, "magnetic_order": "none"}, "notes_on_the_results": {"notes": ["The free electrons' plasma energy is 4.45 eV (2.3 along a, 6.3 along b and 3.8 along c). The plasmon is given for light polarised along b, where the crystal conducts best. That polarisation's ε₁ first rises through zero at 2.18 eV, but with an ε₂ of 8.4 that is too damped to count as a plasmon. The lowest zero that is sharp, or has little loss, is the plasmon at 15.85 eV.", "For light polarised along b, the ε₂ of the transitions between bands is already over 1 at 0.3 eV, the lowest energy that is looked at, so no onset is given. A clear window, in which it stays under 1 just above the plasmon, is looked for only where the plasmon lies under 5 eV.", "At 633 nm, depending on the polarisation, it reflects 52% along a, 52% along b and 61% along c, a contrast of 9 points.", "The absorption of a small sphere of it in water has no strong, clear peak between 0.5 and 5 eV, but rises to 79 μm² per μm³ by 5 eV. The sphere's plasmon needs ε₁ near −3.5 and a small ε₂.", "From 2.19 eV to 2.64 eV, ε₁ is negative for one polarisation and positive for another, and that is the widest of several such stretches. But to count as hyperbolic it has to be larger in size than ε₂ in both, and no such range is 0.05 eV wide. Within that stretch it comes nearest at 2.32 eV, where ε is 0.98 + 15i along a, 1.4 + 10i along b and −2.9 + 12i along c."]}, "run_times": {"this_property": ["r²SCAN single point with independent-particle optics (28 atoms, 140 k-points, 70-point k-mesh for the optics, 327 bands, k·p interpolation between the k-points): 70 s on 16 vCPUs (Intel Xeon)."]}}